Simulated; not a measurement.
{"formula": "Li6CuCl8", "space_group": "I4/mmm", "property": "band gap and magnetic moments under pressure", "method": {"name": "r²SCAN, from cells of slightly less and more volume with the shape and atoms relaxed, at 0 K", "program": "dft", "known_error": "In our tests of r²SCAN on nine mostly stiff crystals without moments, the gap's dE/d ln V was on average 1.0 eV from the measured one and its dE/dP 7 meV per GPa, though a soft crystal's error per GPa can be many times that, and those tests say nothing of a magnet's slopes."}, "notes": ["The remaining notes are on the crystal's structure and ground state.", "r²SCAN can choose the wrong magnetic order, or give one to a crystal that really has none."], "caution": "Some of these results are doubtful; see the notes after them.", "values": {"gap_slope_with_pressure_meV_per_GPa": -40.4, "gap_slope_with_log_volume_eV": 1.24, "least_direct_gap_slope_with_log_volume_eV": 1.24, "log_moment_slope_with_log_volume": 0.09, "hydrostatic_bulk_modulus_GPa": 30.6}, "structure": {"cell": {"a": 7.29, "c": 10.016}, "sites": [["Li", "4c", 0, 0.5, 0], ["Li", "8f", 0.25, 0.25, 0.25], ["Cu", "2a", 0, 0, 0], ["Cl", "4d", 0, 0.5, 0.25], ["Cl", "4e", 0, 0, 0.2288], ["Cl", "8h", 0.2447, 0.2447, 0]], "relaxed_in": "r²SCAN", "starting_structure": "a calculated one from the Alexandria database"}, "ground_state": {"method": "r²SCAN", "program": "dft", "energy_above_hull_meV_per_atom": 15, "band_gap_eV": 0.41, "magnetic_order": "antiferromagnetic"}, "notes_on_the_results": {"notes": ["With 2% less and more volume (steps of 0.02 in ln V), and the shape and atoms relaxed, in the same magnetic order, the pressure changes by +0.64 and −0.58 GPa, which is a bulk modulus of 30.6 GPa. Each 1% of volume changes a by 0.38% and c by 0.25%.", "The r²SCAN gap changes by −25 meV when squeezed and by +24 meV when stretched, so dE/d ln V is 1.24 eV and dE/dP is −40.4 meV per GPa.", "The gap stays direct, so the least direct gap has nearly the same slope.", "The integral of the spin density's size, which is 0.07 μB per atom, changes by −0.19% when squeezed and by +0.18% when stretched, so d ln m/d ln V is 0.09.", "Its elastic constants didn't settle whether the structure is mechanically stable, and these results are for it with its symmetry kept.", "The remaining notes are on the crystal's structure and ground state.", "The crystal's relaxation began in space group Fm-3m with 15 atoms in the primitive cell, and didn't keep that symmetry.", "Against the structure on which the magnetic orders were first compared, the lowest one's relaxation strains the crystal by up to 1.7% and shifts atoms by up to 0.11 Å.", "Without a U, the gap in r²SCAN of a compound with moments on an open d shell can be several times too narrow."]}, "run_times": {"this_property": ["r²SCAN relaxation in a fixed cell, 5 runs (30 atoms, 72 k-points, spin-polarised): from 7 s (1 step) to 47 s (4 steps) on 16 vCPUs, summing to 2.0 min.", "r²SCAN single point with band energies, 3 runs (30 atoms, 72 k-points, bands at 21 k-points, spin-polarised): 21 to 35 s each on 16 vCPUs (Intel Xeon), summing to 88 s.", "Together these used 56 vCPU-minutes."]}}